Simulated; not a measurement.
{"formula": "Y3Si6N11", "space_group": "P4bm", "property": "effective masses", "method": {"name": "r²SCAN without spin–orbit coupling or phonons, as the bare bands' conductivity masses, averaged over each edge's carriers at 300 K", "program": "The DFT code and BoltzTraP2 26.3.1", "known_error": "In our tests against HSE06 with spin–orbit coupling, r²SCAN's mean masses were 8% off for the electrons of 12 semiconductors and 13% off for the holes of nine, which were mostly too light."}, "notes": ["A carrier's mass is the harmonic mean over directions.", "The distance to the next band is the least at one k-point, among the states within 0.1 eV of the edge.", "The remaining notes are on the crystal's structure and ground state.", "The gap in r²SCAN is typically 20 to 30% too narrow, by our tests."], "structure": {"cell": {"a": 9.9, "c": 4.85}, "sites": [["Y", "2a", 0, 0, 0], ["Y", "4c", 0.1826, 0.6826, 0.0129], ["Si", "4c", 0.3809, 0.8809, 0.07], ["Si", "8d", 0.0798, 0.2083, 0.5579], ["N", "2b", 0.5, 0, 0.1011], ["N", "4c", 0.3477, 0.8477, 0.7218], ["N", "8d", 0.0791, 0.2235, 0.2036], ["N", "8d", 0.0793, 0.8189, 0.6799]], "relaxed_in": "r²SCAN", "starting_structure": "a calculated one from the Materials Project"}, "values": {"electron_mass_mₑ": 2.6, "electron_masses_by_direction_mₑ": {"in the ab plane": 3.0, "along c": 1.9}, "electron_density_of_states_mass_mₑ": 2.9, "effective_density_of_conduction_states_at_300_K_per_cm3": 1.2e+20, "conduction_bottom_at": "Γ", "distance_to_the_next_conduction_band_eV": 0.0, "hole_mass_mₑ": 1.7, "hole_masses_by_direction_mₑ": {"in the ab plane": 2.9, "along c": 0.88}, "hole_density_of_states_mass_mₑ": 1.9, "effective_density_of_valence_states_at_300_K_per_cm3": 6.4e+19, "valence_top_at": "Z", "distance_to_the_next_valence_band_eV": 0.07}, "ground_state": {"method": "r²SCAN", "program": "dft", "energy_above_hull_meV_per_atom": 0, "magnetic_order": "none"}, "run_times": {"this_property": ["r²SCAN single point with band energies, 5 runs (40 atoms, 24 k-points): from 13 s (bands at 21 k-points) to 2.6 min (bands at 320 k-points) on 16 vCPUs, summing to 7.2 min.", "BoltzTraP2, band interpolation and Boltzmann transport (40 atoms, 7 bands, 245 irreducible k-points): 4 s on 4 vCPUs (Intel Xeon).", "Together these used 1.9 vCPU-hours."]}}